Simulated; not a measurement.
{"formula": "KPb2Cl5", "space_group": "P2_1/c", "property": "orbital make-up of the electronic states", "method": {"name": "r²SCAN+rVV10, with Löwdin's projections of the states", "program": "our DFT code", "known_error": "In our tests on 61 crystals, our DFT code and VASP agreed within 0.05 eV on a centre and 1 point on a share nine times in ten, but another choice of orbitals often changes a share by 10 to 60% of itself, and typically moves a centre by 0.1 eV, or by 0.3 for an early metal's d and 0.7 for a metal's p."}, "notes": ["Our DFT code projects the states on free atoms' orbitals, made orthogonal by Löwdin's method, and our own script averages over energy, so counts and shares are approximate.", "A shell's centre is the mean energy of the middle 80% of its filled states, over all its element's atoms, and its marks are the means around their 10% and 90% points. Its count includes its share of the bonds, so a formally empty shell has one too.", "Energies are from the valence-band top, and states are counted down to −17 eV. A shell may have gaps between its marks, so its centre is a mean and needn't be a level. Weight in a distant band can pull a mark far out, and the centre too.", "The shares of the highest filled and the lowest empty state are means over any states that are degenerate with them. Those within 0.3 eV can differ, since a flatter band nearby can outweigh that state.", "The rest of the states lies in shells that aren't named, such as most elements' outer s, or in no orbital, as between the atoms. Most metals' empty p shells aren't projected on, so their neighbours' counts and shares take in part of that weight.", "These states are calculated without spin–orbit coupling, which would split Pb 6p.", "The remaining notes are on the crystal's structure and ground state.", "Without spin–orbit coupling, the gap in r²SCAN+rVV10 of a halide of Tl or Pb is typically about 10% too narrow.", "With spin–orbit coupling a gap in r²SCAN+rVV10 is usually too narrow, so it needn't be nearer the real one than the gap without."], "caution": "The crystal's structure or ground state is in some doubt; see the notes after the results.", "structure": {"cell": {"a": 8.811, "b": 7.871, "c": 12.409, "beta": 89.99}, "sites": [["K", "4e", 0.0089, 0.0514, 0.3302], ["Pb", "4e", 0.2449, 0.5689, 0.4931], ["Pb", "4e", 0.4934, 0.5123, 0.1752], ["Cl", "4e", 0.0422, 0.1787, 0.0843], ["Cl", "4e", 0.2638, 0.689, 0.7222], ["Cl", "4e", 0.2701, 0.1558, 0.8112], ["Cl", "4e", 0.2747, 0.5386, 0.9988], ["Cl", "4e", 0.4571, 0.1671, 0.0978]], "relaxed_in": "r²SCAN+rVV10", "starting_structure": "a calculated one from the Materials Project"}, "values": {"filled_shells": {"K 3p": {"electrons_per_atom": 6.0, "centre_eV": -11.9, "lower_mark_eV": -11.9, "upper_mark_eV": -11.9}, "Pb 6s": {"electrons_per_atom": 2.0, "centre_eV": -5.88, "lower_mark_eV": -7.4, "upper_mark_eV": -0.5}, "Pb 6p": {"electrons_per_atom": 1.2, "centre_eV": null, "lower_mark_eV": null, "upper_mark_eV": -1.7}, "Cl 3p": {"electrons_per_atom": 5.5, "centre_eV": -1.75, "lower_mark_eV": -3.3, "upper_mark_eV": -0.7}}, "shares_within_0.3_eV_of_the_valence_band_top_percent": {"Cl 3p": 79, "Pb 6s": 20, "Pb 6p": 1, "the rest": 1}, "shares_within_0.3_eV_of_the_conduction_band_bottom_percent": {"Pb 6p": 75, "Cl 3p": 10, "the rest": 14}, "shares_of_the_highest_filled_state_percent": {"Cl 3p": 79, "Pb 6s": 20, "Pb 6p": 1, "the rest": 1}, "shares_of_the_lowest_empty_state_percent": {"Pb 6p": 76, "Cl 3p": 8, "Pb 6s": 1, "the rest": 16}}, "ground_state": {"method": "r²SCAN+rVV10", "program": "our DFT code", "energy_above_hull_meV_per_atom": 0, "magnetic_order": "none"}, "notes_on_the_results": {"notes": ["Part of Pb 6p lies far down, among the s bands, which pull its lower mark down to −14.2 eV, and can pull its centre too, which comes out at −4.43 eV, so neither is given as a value.", "The highest energy at which K 3p holds most of the states is −11.80 eV, and the next band begins 4.60 eV above that.", "The remaining notes are on the crystal's structure and ground state.", "The ground state's band edges weren't searched for again with spin–orbit coupling, so its gap with that may be too wide."]}, "run_times": {"this_property": ["Our DFT code, r²SCAN+rVV10 single point with density of states (32 atoms, 36 k-points, 245-point k-mesh for the density of states): 2.1 min on 16 vCPUs (AMD EPYC)."]}}